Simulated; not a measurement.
{"formula": "Sr2AlV11O22", "space_group": "Amm2", "property": "Bader charges", "method": {"name": "r²SCAN+U (U = 1 eV on V), with Bader's analysis of the density", "program": "our DFT code", "known_error": "In our tests on over 100 crystals, our DFT code's and VASP's mean charges of an element differed by 0.01 e in the median, and by about 0.3 e at most, in perchlorates, where our DFT code's match a calculation with all the electrons."}, "notes": ["Sites are numbered by element in the order of the structure's list, and are given only where an element's atoms differ by 0.05 e or more.", "A Bader charge is not an oxidation state: in a salt it's usually smaller, and in an alloy it also counts how the atoms share the space.", "Our own script averages the atoms' charges, and gives any maximum of the density on a bond between two like atoms of a non-metal or metalloid to those atoms.", "The remaining notes are on the crystal's structure and ground state.", "In our tests on oxides, the gap in r²SCAN with a U missed measured ones by 0.5 eV on average, and was about as often too wide as too narrow.", "r²SCAN+U can choose the wrong magnetic order, or give one to a crystal that really has none."], "values": {"mean_charges_e": {"Sr": 1.66, "Al": 2.56, "V": 2.04, "O": -1.29}, "charges_of_unlike_sites_e": {"V1": 1.9, "V2": 2.02, "V3": 1.98, "V4": 2.02, "V5": 2.13, "O1": -1.49, "O2": -1.27, "O3": -1.32, "O4": -1.23, "O5": -1.23, "O6": -1.25, "O7": -1.48, "O8": -1.28, "O9": -1.25, "O10": -1.25}, "mean_basin_volumes_Å3": {"Sr": 16.3, "Al": 3.6, "V": 7.5, "O": 11.9}}, "structure": {"cell": {"a": 13.135, "b": 5.747, "c": 10.077}, "sites": [["Sr", "2a", 0, 0, -0.0018], ["Sr", "2b", 0.5, 0, 0.3363], ["Al", "2a", 0, 0, 0.3339], ["V", "2b", 0.5, 0, 0.0007], ["V", "4c", 0.0996, 0, 0.6639], ["V", "4c", 0.2486, 0, 0.1676], ["V", "4c", 0.3963, 0, 0.6702], ["V", "8f", 0.2487, 0.2498, 0.4172], ["O", "2a", 0, 0, 0.5076], ["O", "2b", 0.5, 0, 0.8194], ["O", "4c", 0.1621, 0, 0.3382], ["O", "4c", 0.1705, 0, 0.8413], ["O", "4c", 0.3278, 0, 0.4925], ["O", "4c", 0.3345, 0, -0.0042], ["O", "4d", 0, 0.2334, 0.7448], ["O", "4e", 0.5, 0.2206, 0.5936], ["O", "8f", 0.1688, 0.2416, 0.0787], ["O", "8f", 0.3303, 0.2398, 0.2564]], "relaxed_in": "r²SCAN+U (U = 1 eV on V)", "starting_structure": "a calculated one from the Materials Project"}, "ground_state": {"method": "r²SCAN+U", "program": "our DFT code", "energy_above_hull_meV_per_atom": 15, "magnetic_order": "antiferromagnetic"}, "notes_on_the_results": {"notes": ["The remaining notes are on the crystal's structure and ground state.", "The crystal's structure is within 0.1 Å of space group P-6m2."]}, "run_times": {"this_property": ["Our DFT code, r²SCAN+U single point with Bader charges (72 atoms, 126 k-points, spin-polarised): 15 min on 32 vCPUs (AMD EPYC)."]}}